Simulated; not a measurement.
{"formula": "CsLiCN2", "space_group": "P2/c", "property": "point defect", "of": {"defect": "S on N's site"}, "method": {"name": "r²SCAN supercell at one k-point, searched from several starting structures in PBEsol, corrected for its size, and set against HSE06's band edges", "program": "VASP 6.6.1, with our DFT code for the band edges and the permittivity, and pydefect 0.10.1 for the correction"}, "notes": ["Charges from +1 to −3 were calculated, in a supercell of 60 atoms whose images lie 10.2 Å apart. There, at one mean-value k-point, away from Γ, VASP relaxed 17 defect structures with PBEsol, and then, with r²SCAN, the best at each charge that the defect held. A relaxation stops, often at its first step in the second functional, once it is predicted to gain under 4 meV more in the first or 8 meV in the second, and that gain is counted. One that runs out of steps may have up to 50 meV left. The size correction (after Kumagai and Oba) uses a static permittivity of 9 to 49 by axis.", "Only the nearest neighbours are listed, so longer bonds may be left out.", "The remaining notes are on the crystal's structure and ground state.", "The gap in r²SCAN is typically 20 to 30% too narrow, by our tests."], "caution": "Some of these results are doubtful; see the notes after them.", "values": {"stable_charges": null, "transition_levels": null, "formation_energy_with_fermi_level_at_valence_band_top_eV": null, "formation_energy_with_fermi_level_in_mid_gap_eV": null}, "structure": {"cell": {"a": 6.224, "b": 4.709, "c": 5.969, "beta": 112.86}, "sites": [["Cs", "2e", 0, 0.2414, 0.25], ["Li", "2f", 0.5, 0.9938, 0.25], ["C", "2b", 0.5, 0.5, 0], ["N", "4g", 0.377, 0.2849, 0.9515]], "relaxed_in": "r²SCAN", "starting_structure": "a calculated one from the Alexandria database"}, "ground_state": {"method": "r²SCAN", "program": "our DFT code", "energy_above_hull_meV_per_atom": 51, "magnetic_order": "none"}, "notes_on_the_results": {"notes": ["The band edges are HSE06's, by our DFT code, 4.0 eV apart. Aligned by the mean electrostatic potential, HSE06's valence-band top lies 0.50 eV below r²SCAN's, and its conduction-band bottom 0.13 eV above r²SCAN's, whose gap is 3.38 eV with the supercell's settings. Unless it is said below, a deep level stays put while those edges move, so its depth changes by that edge's shift.", "The defect's levels aren't settled, since at a charge of −3 the whole cell rearranged. Started from the same rearrangement, the perfect supercell gains nothing that matters in PBEsol, so the rearrangement is the defect's own, and reaches too far for this cell.", "The study goes on without counting those runs of the defect, so none of the numbers below is settled. That leaves no calculated state at a charge of −3, though one there may be stable. It may lie far lower, so any formation energy below may be far too high, and any charge beyond those that were calculated is a guess. As the Fermi level rises through the gap, the defect's charge goes from +1 to −1. (+1/−1) lies 1.95 eV above the valence-band top and 2.06 eV below the conduction-band bottom. It takes more than one electron at once (negative U), and there the charge 0 lies 0.32 eV higher with its hole self-trapped (and its self-interaction taken out). A missing state could only deepen the donor level.", "At a charge of +1, it has 1 C at 1.61 Å, where N had 1 C at 1.23 Å. At a charge of −1, it has 2 Li at 2.27 to 2.31 Å and 3 Cs at 3.07 to 3.23 Å, where N had 1 C at 1.23 Å, 2 Li at 2.11 to 2.14 Å and 2 Cs at 3.12 to 3.30 Å (of which 1 C is now 3.52 Å away), and lies 0.6 Å off the site, and one C atom has moved 1.8 Å away from the defect's site.", "Formation energy, not settled: 2.82 eV with the Fermi level in mid-gap (0.93 eV at the valence-band top and 0.82 eV at the conduction-band bottom), under the conditions of growth that favour the defect most, with chemical potentials, counted from the elements at 0 K, of −2.94 eV for S and −1.03 eV for N, in equilibrium with N₂ gas at 1000 K and 1 bar, solid Cs₂CN₂ from the Materials Project, solid CsC₈ from the Materials Project and solid Cs₂S from the Materials Project. These energies put the crystal 51 meV per atom above its competing phases of other formulas, so it is taken as level with them, which narrows the chemical potentials' range or fixes them.", "At a charge of 0 the defect can capture an electron from the conduction-band bottom, which frees 2.38 eV. Its luminescence isn't settled, since its levels aren't, so these numbers are only for information. The atoms then move, by 5.2 amu^½ Å in mass-weighted distance, and give 1.02 eV to phonons, so the emission peaks at 1.37 eV. Of that relaxation, 0.44 eV is the correction for the cell's size, mostly for the ions' polarisation beyond it. The motion and its forces are only those within the cell. By the forces that set off that motion, the phonons' mean energy is 59 meV, and so the Huang–Rhys factor is 17. That makes the band 0.58 eV wide at half its height in the cold, and 0.64 eV at 300 K. The two states' parabolas cross 0.46 eV up, which is the classical barrier to capture without light. Any error in HSE06's gap passes into these energies. This capture is at the level (0/−1), 1.63 eV above the valence-band top and 2.38 eV below the conduction-band bottom. That isn't among the levels above, since the state at a charge of 0 misses being stable by 0.32 eV where it comes nearest. In that state the hole traps itself. 62% of its orbital is on one S, with 22% in all on two N, up to 4.4 Å away. The S's 2 bonds to Li, of 2.27 to 2.31 Å, lengthen by 0.02 Å, and its 5 bonds to Cs, of 3.07 to 3.94 Å, change by between −0.14 and +0.20 Å. The S moves 0.22 Å relative to those neighbours.", "At a charge of +1 and −3 at least one starting structure didn't settle, or rearranged the whole cell, and is left out.", "These further numbers aren't settled. A state at a charge of −3 isn't counted, since the whole cell rearranged. If it is counted, then by r²SCAN's own states, at +1, 0, −1, −2 and −3, without the trapped one, the uncounted state at a charge of −3 misses being stable by 1.29 eV. A carrier in a wide orbital is counted from its band edge there, and moves with it from r²SCAN to HSE06. The energy of so spread an electron depends on the cell. At its one k-point, the perfect crystal's lowest empty level lies 0.46 eV above the conduction-band bottom."], "on_the_method": {"known_error": "Twenty donors' levels were 0.15 eV from measured ones on average, but the seven deeper than 0.1 eV were 0.4 off and the worst 1.4; formation energies were 0.5 eV off for Schottky and Frenkel pairs, nearly all in halides, and a like calculation of neutral oxygen vacancies was 0.8 eV off."}}, "run_times": {"this_property": ["Our DFT code, r²SCAN single point (10 atoms, 60 k-points): 9 s on 4 vCPUs (Intel Xeon).", "Our DFT code, HSE06 single point with band energies (10 atoms, 36 k-points, bands at 5 k-points): 46 s on 16 vCPUs (Intel Xeon).", "Our DFT code, r²SCAN single point with band energies (10 atoms, 126 k-points, bands at 4 k-points): 10 s on 4 vCPUs (Intel Xeon).", "Our DFT code, r²SCAN DFPT Γ-point phonons, permittivity and Born charges with their ground state (10 atoms, 60 k-points, further k-points of its own for the field's response): 19 s on 16 vCPUs (Intel Xeon).", "pydefect, finite-size charge corrections, 24 runs: 2 to 5 s each on 4 vCPUs, summing to 66 s.", "Its runs, timed or not, include those on the perfect crystal, and any on an element, but not those behind its hull of competing phases."]}}